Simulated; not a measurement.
{"formula": "Bi4Ge0.7Sn0.3Te7", "space_group": "P-3m1", "property": "random alloy", "of": {"alloy": "Bi4Ge1-xSnxTe7", "x": 0.3}, "method": {"name": "r²SCAN+rVV10 on a special quasirandom cell of 120 atoms, at 0 K and without the entropy of mixing; the gap is HSE06's without spin–orbit coupling, from that cell's highest filled level to its lowest empty one", "program": "The DFT code, and icet 4.0 for the arrangement", "known_error": "In our tests on 27 semiconductors to which it gave under 1 eV, HSE06 missed the measured gap by 0.2 eV on average."}, "notes": ["The gap is that of one small arrangement, whose outermost levels may lie on a few atoms, so it can differ in a larger cell.", "In our tests two codes' mixing energies differed by up to 1.3 meV per atom, which here would be 0.07 eV in the interaction parameter.", "Neither end member was found to have moments, and the cell was calculated without spin.", "Spin–orbit coupling is left out, which may narrow the gap.", "The cell holds only 3 Sn atoms, so it is a rough stand-in for a random alloy.", "The distances are means over each shared site's 6 nearest atoms."], "structure": {"cell": {"a": 4.377, "c": 24.447}, "sites": [["Bi", "2d", "1/3", "2/3", 0.1544], ["Bi", "2d", "1/3", "2/3", 0.4163], [{"Ge": 0.7, "Sn": 0.3}, "1a", 0, 0, 0], ["Te", "1b", 0, 0, 0.5], ["Te", "2c", 0, 0, 0.2247], ["Te", "2d", "1/3", "2/3", 0.6542], ["Te", "2d", "1/3", "2/3", 0.9305]], "relaxed_in": "r²SCAN+rVV10", "starting_structure": "one between the relaxed Bi4GeTe7 and Bi4SnTe7, both begun in the structure of Bi4GeTe7, which is a calculated one from the Materials Project"}, "values": {"band_gap_eV": 0.9, "mixing_energy_meV_per_atom": 1.7, "interaction_parameter_eV_per_shared_site": 0.097, "formation_energy_eV_per_atom": -0.239, "density_g_per_cm3": 7.43, "volume_Å3_per_atom": 33.8, "volume_above_vegards_law_percent": 0.0, "mean_nearest_neighbour_distances_Å": {"Ge–Te": 3.02, "Sn–Te": 3.12}}, "ground_state": {"method": "r²SCAN+rVV10", "program": "dft", "energy_above_hull_meV_per_atom": 10}, "notes_on_the_results": {"notes": ["Among measured and predicted phases the hull is of Bi6SnTe10 (R-3m), Bi2Te3 (R-3m), BiGeTe3 (P-31m) and Ge, and lies 8 meV per atom below the end members in this structure, from which the mixing energy is taken.", "The structure is the supercell's average, in Bi4GeTe7's symmetry, and the atoms lie up to 0.11 Å from its sites. A learned potential took the relaxation's first steps, and DFT finished it.", "The formation energy is relative to rhombohedral Bi, diamond Ge, grey Sn and trigonal Te."]}, "run_times": {"this_property": ["r²SCAN+rVV10 single point, 2 runs (12 atoms): 9 s (36 k-points) and 11 s (27 k-points, spin-polarised) on 4 vCPUs (AMD EPYC).", "r²SCAN+rVV10 relaxation (12 atoms, 27 k-points, 7 steps): 22 s on 4 vCPUs (AMD EPYC).", "r²SCAN+rVV10 relaxation, 2 runs (12 atoms): 12 s (144 k-points, 4 steps) and 15 s (98 k-points, 7 steps) on 16 vCPUs (AMD EPYC).", "r²SCAN+rVV10 single point with band energies (12 atoms, 98 k-points, bands at 39 k-points): 8 s on 16 vCPUs (AMD EPYC).", "r²SCAN+rVV10 single point with band energies (12 atoms, 98 k-points, bands at 3 k-points): 15 s on 4 vCPUs (AMD EPYC).", "r²SCAN+rVV10+SOC single point with band energies (12 atoms, 36 k-points, bands at 8 k-points): 11 s on 16 vCPUs (AMD EPYC).", "r²SCAN+rVV10+SOC single point with density of states (12 atoms, 98 k-points, 784-point k-mesh for the density of states): 4.5 min on 16 vCPUs (AMD EPYC).", "The learned potential PET-MAD, first guess at the structure, which DFT may not use (12 atoms): 10 s on 4 vCPUs (AMD EPYC).", "r²SCAN+rVV10 single point, 2 runs (12 atoms, 25 k-points, spin-polarised): 11 to 13 s each on 4 vCPUs (AMD EPYC).", "r²SCAN+rVV10 single point (120 atoms, 12 k-points): 4.6 min on 16 vCPUs (AMD EPYC).", "r²SCAN+rVV10 relaxation, 3 runs: from 12 s (12 atoms, 98 k-points, 6 steps) to 8.1 min (120 atoms, 6 k-points, 6 steps) on 16 vCPUs, summing to 8.5 min.", "r²SCAN+rVV10 relaxation, 2 runs (12 atoms, 25 k-points): 14 s (4 steps) and 15 s (5 steps) on 4 vCPUs (AMD EPYC).", "r²SCAN+rVV10 single point with band energies, 3 runs: from 13 s (12 atoms, 98 k-points, bands at 39 k-points) to 17 min (120 atoms, 6 k-points, bands at 37 k-points) on 16 vCPUs (AMD EPYC), summing to 22 min.", "r²SCAN+rVV10 single point with band energies (12 atoms, 98 k-points, bands at 3 k-points): 12 s on 4 vCPUs (AMD EPYC).", "The learned potential PET-MAD, relaxations of the shaken end members, with the choice of their supercell (120 atoms): 58 s on 4 vCPUs (AMD EPYC).", "icet and the learned potential PET-MAD, search for a special quasirandom structure, and its relaxation to start DFT from (120 atoms): 82 s on 4 vCPUs (AMD EPYC).", "HSE06 single point with band energies (120 atoms, 4 k-points, bands at 2 k-points): 19 min on 32 vCPUs (AMD EPYC).", "Together these used 21 vCPU-hours.", "Of these, the runs added for a random alloy's supercell (methods run: r²SCAN+rVV10, a learned potential, HSE06) used 20 vCPU-hours.", "A calculation may also rest on runs that weren't added for it.", "Its runs, timed or not, include those on its pure end members."]}}